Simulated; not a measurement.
{"formula": "NbRh2", "space_group": "Cmmm", "property": "surface energy and work function", "of": {"face": "(0 1 0)", "termination": "half a plane of Rh, with Nb at 1.85 Å beneath it as cut"}, "method": {"name": "r²SCAN on a slab", "program": "dft", "known_error": "In our r²SCAN tests, work functions were 0.2 eV too low on average and up to 0.7 (37 faces of 16 crystals), and five elements' mean surface energies within 21% of measurement; compounds' are untested."}, "notes": ["The surface stress is rough: in our test on one face of a metal, it went from 0.8 to 1.9 N/m with the mesh and the thickness.", "The cut leaves half of one plane on each side, and a face that ends in a whole plane can have very different values.", "The cut breaks 40.2 Rh–Rh (2.73 to 2.79 Å) and 26.8 Nb–Rh (2.66 to 2.69 Å) bonds per nm², for the two new faces together.", "The slab is bare and stoichiometric. A learned potential (PET-OMat) chose its cut and starting positions, from which r²SCAN relaxed it. A reconstruction may have been missed, and no other thickness was tried."], "values": {"surface_energy_J_per_m2": 2.84, "work_function_eV": 4.18, "tensile_surface_stress_averaged_over_directions_N_per_m": 2.9, "outer_atoms_move_out_from_slab_middle_A": {"Rh": -0.27}}, "structure": {"cell": {"a": 3.898, "b": 11.988, "c": 3.83}, "sites": [["Nb", "4i", 0, 0.3455, 0], ["Rh", "2a", 0, 0, 0], ["Rh", "2c", 0.5, 0, 0.5], ["Rh", "4j", 0, 0.1665, 0.5]], "relaxed_in": "r²SCAN", "starting_structure": "a calculated one from the Open Quantum Materials Database", "slab": {"atoms": 36, "thickness_A": 18.0, "surface_cell": {"a": 5.47, "b": 5.47, "gamma": 89.0}}}, "ground_state": {"method": "r²SCAN", "program": "dft", "energy_above_hull_meV_per_atom": 0, "magnetic_order": "none"}, "notes_on_the_results": {"notes": ["Another cut of this face gives 2.69 J/m²."]}, "run_times": {"this_property": ["The learned potential PET-OMat, first guess at the structure, which DFT may not use (6 atoms): 9 s on 4 vCPUs (AMD EPYC).", "The learned potential PET-OMat, screening and relaxations of candidate slabs, 3 runs (at most 112 atoms): from 22 s (1 face) to 1.9 min (13 faces) on 16 vCPUs (AMD EPYC), summing to 2.9 min.", "r²SCAN relaxation in a fixed cell, 5 runs (cell with vacuum): from 33 s (18 atoms, 100 k-points, 4 steps) to 1.9 min (24 atoms, 60 k-points, 5 steps) on 16 vCPUs (Intel Xeon), summing to 6.4 min.", "r²SCAN single point, 10 runs: from 15 s (12 atoms, 1,190 k-points) to 2.6 min (36 atoms, 100 k-points, cell with vacuum) on 16 vCPUs, summing to 7.7 min.", "Together these used 4.5 vCPU-hours.", "These runs were for 5 cuts of its faces together."]}}